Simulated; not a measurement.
{"formula": "Rb3Ag2FeCl9", "space_group": "P-3m1", "property": "electric field gradients and quadrupole couplings", "method": {"name": "r²SCAN+U+rVV10 (U = 2.5 eV on Fe)", "program": "dft", "known_error": "In our tests on 74 crystals, none a known magnet or with a U, 83 quadrupole couplings lay typically 10% from the measured ones, but small ones can be far off, and in four salts with nearly degenerate d orbitals Fe's Mössbauer splittings were mostly 1.6 to 3 times too large."}, "notes": ["The gradients are for atoms at rest. Vzz is the tensor's principal value of largest size. A coupling is the size of eQVzz/h, for the isotope's tabulated quadrupole moment Q (Stone, IAEA, INDC(NDS)-0833, 2021). A site's number counts its element's sites in the structure's order.", "The gradients are those of the magnetic state, whose order, uneven filling of the orbitals or slight distortion can give a site a gradient or an asymmetry that the structure's symmetry forbids. Where it makes a site's atoms differ, the largest is given. An NQR line leaves out the hyperfine field of that order, which would split it.", "The remaining notes are on the crystal's structure and ground state.", "r²SCAN+U+rVV10 can choose the wrong magnetic order, or give one to a crystal that really has none."], "caution": "Some of these results are doubtful; see the notes after them.", "structure": {"cell": {"a": 7.122, "c": 8.756}, "sites": [["Rb", "1a", 0, 0, 0], ["Rb", "2d", "1/3", "2/3", 0.322], ["Ag", "2d", "1/3", "2/3", 0.8308], ["Fe", "1b", 0, 0, 0.5], ["Cl", "3e", 0.5, 0, 0], ["Cl", "6i", 0.1589, 0.8411, 0.6566]], "relaxed_in": "r²SCAN+U+rVV10 (U = 2.5 eV on Fe)", "starting_structure": "a calculated one from the Alexandria database"}, "values": {"sites": {"Rb1": {"Vzz_1e21_V_per_m2": 0.82, "asymmetry": 0.0, "isotope": "87Rb", "quadrupole_coupling_size_MHz": 2.66, "highest_NQR_line_MHz": 1.33}, "Rb2": {"Vzz_1e21_V_per_m2": -0.38, "asymmetry": 0.0, "isotope": "87Rb", "quadrupole_coupling_size_MHz": 1.23, "highest_NQR_line_MHz": 0.614}, "Ag": {"Vzz_1e21_V_per_m2": 0.18, "asymmetry": 0.0}, "Fe": {"Vzz_1e21_V_per_m2": 0.3, "asymmetry": 0.0}, "Cl1": {"Vzz_1e21_V_per_m2": 17.0, "asymmetry": 0.01, "Vzz_axis": "towards a neighbouring Ag", "isotope": "35Cl", "quadrupole_coupling_size_MHz": 33.6, "highest_NQR_line_MHz": 16.8}, "Cl2": {"Vzz_1e21_V_per_m2": 15.2, "asymmetry": 0.0, "Vzz_axis": "along its bonds to Ag and Fe", "isotope": "35Cl", "quadrupole_coupling_size_MHz": 30.0, "highest_NQR_line_MHz": 15.0}}}, "ground_state": {"method": "r²SCAN+U+rVV10", "program": "dft", "energy_above_hull_meV_per_atom": 11, "magnetic_order": "ferromagnetic"}, "notes_on_the_results": {"notes": ["By Löwdin's projections, Cl1's p orbital along the axis of Vzz holds 1.69 electrons, and the two across it 1.96 each on average; Cl2's p orbital along the axis of Vzz holds 1.73 electrons, and the two across it 1.95 each on average. These counts move charge from anions to cations, so they compare only between sites with like neighbours, and to about 0.03 electron. In our tests such counts followed large changes of a gradient, but not always those of about 10%.", "At Rb1, Rb2, Ag and Fe, a coarser mesh of k-points may change the gradient by up to a quarter, or by 0.04 × 10²¹ V/m² where it is small.", "The remaining notes are on the crystal's structure and ground state.", "The Fe ions lie on a symmetry axis and, by a rough count from the net moment, may have their d level partly filled. Uniform strains that split it led to no clearly lower state, but no run started from a Jahn–Teller distortion that alternates from ion to ion. So r²SCAN+U+rVV10 could have missed a gap that needs such a distortion, or an order of the orbitals or charges.", "The electrons with a U may settle in several states, and this is the lowest that a search found in this cell.", "The crystal comes out as a metal with its U, which suits insulators: a U favours moments, and an order of charges or orbitals that would open a gap can be missed."]}, "run_times": {"this_property": ["r²SCAN+U+rVV10 single point with electric field gradients, 2 runs (15 atoms, spin-polarised): 51 s (486 k-points) and 66 s (288 k-points) on 16 vCPUs (Intel Xeon).", "r²SCAN+U+rVV10 single point (15 atoms, 288 k-points, spin-polarised): 49 s on 16 vCPUs (Intel Xeon).", "Together these used 44 vCPU-minutes."]}}